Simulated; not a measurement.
{"formula": "NaNdS2", "space_group": "R-3m", "property": "electronic permittivity and Born charges", "method": {"name": "HSE06 perturbation theory, with the ions held, on the structure from r²SCAN", "program": "our DFT code", "known_error": "In our tests of HSE06 on 19 crystals without moments, the electronic permittivity was typically 2% from the measured one, and at worst 35% too low, but no tested crystal had 4f in the core."}, "notes": ["The indices and the reflectance, at normal incidence, hold well below the gap and above the vibrations, and the polarisability is by Clausius and Mossotti's relation. A single permittivity is a mean over directions, and the single index and the reflectance follow from the mean electronic permittivity. The principal indices are listed lowest first, and the birefringence is their spread.", "Tensors have x along a and y in the plane of a and b, and a Born tensor is that of the atom at its site's listed position, with a row for each direction of the field.", "The structure's stability wasn't tested in HSE06.", "The remaining notes are on the crystal's structure and ground state.", "Nd is calculated as trivalent, with its 4f electrons held in the core, so their moment and levels are left out. Its PAW file is pslibrary's, regenerated with an added f projector that was set by agreement with VASP.", "The gap in r²SCAN is usually too narrow, but the 4f levels that are left out, above all Pr's and Tb's, can really lie inside a wide gap, and make the real one narrower still."], "caution": "The crystal's structure or ground state is in some doubt; see the notes after the results.", "values": {"electronic_permittivity": 4.76, "refractive_index": 2.18, "principal_refractive_indices": [2.007, 2.263, 2.263], "birefringence": 0.256, "reflectance_below_the_gap": 0.138, "electronic_polarisability_Å3_per_formula_unit": 13.0, "electronic_permittivity_tensor": [[5.12, 0, 0], [0, 5.12, 0], [0, 0, 4.03]], "born_charges_e": [{"site": "Na", "mean": 1.27, "tensor": [[1.11, 0, 0], [0, 1.11, 0], [0, 0, 1.6]]}, {"site": "Nd", "mean": 3.65, "tensor": [[4.37, 0, 0], [0, 4.37, 0], [0, 0, 2.21]]}, {"site": "S", "mean": -2.46, "tensor": [[-2.74, 0, 0], [0, -2.74, 0], [0, 0, -1.9]]}]}, "structure": {"cell": {"a": 4.123, "c": 19.941}, "sites": [["Na", "3a", 0, 0, 0], ["Nd", "3b", 0, 0, 0.5], ["S", "6c", 0, 0, 0.2452]], "relaxed_in": "r²SCAN", "starting_structure": "a calculated one from the Materials Project"}, "ground_state": {"method": "r²SCAN", "program": "our DFT code", "energy_above_hull_meV_per_atom": 0, "magnetic_order_without_4f_moments": "none"}, "notes_on_the_results": {"notes": ["The field's first k-mesh was too coarse, so HSE06's response is from a finer one.", "The remaining notes are on the crystal's structure and ground state.", "Only estimates put some other structures of this formula higher, so one may still be lower. They rest partly on a stored DFT result in VASP's r²SCAN, shifted by a fit to the scale of our DFT code's r²SCAN, and partly on a structure that a learned potential relaxed, and DFT didn't."]}, "run_times": {"this_property": ["Our DFT code, HSE06 single point (4 atoms, 36 k-points): 11 s on 16 vCPUs (AMD EPYC).", "Our DFT code, HSE06 DFPT permittivity and Born charges with their ground state, 2 runs (4 atoms): 81 s (36 k-points) and 4.6 min (108 k-points, 144-point k-mesh for the field's response in a reduced basis, 400-point k-mesh for the sum of the electric susceptibility, 3×3×3 k-mesh for the exact exchange in that response) on 16 vCPUs (AMD EPYC).", "Together these used 98 vCPU-minutes."]}}